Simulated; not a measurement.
{"formula": "Y4CuSe3", "space_group": "Cmmm", "property": "orbital make-up of the electronic states", "method": {"name": "r²SCAN, with Löwdin's projections of the states", "program": "our DFT code", "known_error": "In our tests on 61 crystals, our DFT code and VASP agreed within 0.05 eV on a centre and 1 point on a share nine times in ten, but another choice of orbitals often changes a share by 10 to 60% of itself, and typically moves a centre by 0.1 eV, or by 0.3 for an early metal's d and 0.7 for a metal's p."}, "notes": ["Our DFT code projects the states on free atoms' orbitals, made orthogonal by Löwdin's method, and our own script averages over energy, so counts and shares are approximate.", "A shell's centre is the mean energy of the middle 80% of its filled states, over all its element's atoms, and its marks are the means around their 10% and 90% points. Its count includes its share of the bonds, so a formally empty shell has one too.", "Energies are from the Fermi level, and states are counted down to −12 eV, or −17 for Y 4d and Se 4p. A shell may have gaps between its marks, so its centre is a mean and needn't be a level. Weight in a distant band can pull a mark far out, and the centre too.", "Densities of states are of both spins, and are converged to about 5%, except beside narrow peaks and in dips. Those at the Fermi level are averaged over about 0.1 eV, so beside a steep edge they take in its tail.", "The rest of the states lies in shells that aren't named, such as most elements' outer s, or in no orbital, as between the atoms. Most metals' empty p shells aren't projected on, so their neighbours' counts and shares take in part of that weight.", "The d shell of Y is wide enough to take in part of the neighbours' states, so its weight in the filled states and at the Fermi level can be too high.", "These states are calculated without spin–orbit coupling, which would split Se 4p."], "caution": "The crystal's structure or ground state is in some doubt; see the notes after the results.", "structure": {"cell": {"a": 8.32, "b": 11.569, "c": 3.98}, "sites": [["Y", "4g", 0.2639, 0, 0], ["Y", "4j", 0, 0.2574, 0.5], ["Cu", "2c", 0.5, 0, 0.5], ["Se", "2d", 0, 0, 0.5], ["Se", "4e", 0.25, 0.25, 0]], "relaxed_in": "r²SCAN", "starting_structure": "a calculated one from the Alexandria database"}, "values": {"filled_shells": {"Y 4d": {"electrons_per_atom": 2.2, "centre_eV": -2.77, "lower_mark_eV": null, "upper_mark_eV": -0.2}, "Cu 3d": {"electrons_per_atom": 9.6, "centre_eV": -3.28, "lower_mark_eV": -3.5, "upper_mark_eV": -3.1}, "Se 4p": {"electrons_per_atom": 4.6, "centre_eV": -4.7, "lower_mark_eV": -5.8, "upper_mark_eV": -3.6}}, "states_at_the_fermi_level_per_eV_per_atom": 0.61, "mean_states_per_eV_per_atom_in_ranges_from_the_fermi_level": {"−1.5 to 0 eV": 0.42, "−0.3 to 0 eV": 0.6, "0 to 0.3 eV": 0.43, "0 to 1.5 eV": 0.47}, "shares_at_the_fermi_level_percent": {"Y 4d": 76, "Se 4p": 6, "Cu 3d": 2, "the rest": 16}, "states_at_the_fermi_level_per_eV_per_atom_of_its_element": {"Y 4d": 0.93, "Cu 3d": 0.081, "Se 4p": 0.1}}, "ground_state": {"method": "r²SCAN", "program": "our DFT code", "energy_above_hull_meV_per_atom": 30, "magnetic_order": "ferromagnetic", "kind_of_order_is_decided_in_this_method": false}, "notes_on_the_results": {"notes": ["Part of Y 4d lies far down, among the s bands, which pull its lower mark down to −8.5 eV, so that isn't given as a value.", "Within 1.5 eV of the Fermi level the density of states, per eV and atom and averaged over about 0.1 eV, is highest (0.72) at −0.65 eV. It stays above half of that from −0.93 to +0.18 eV. Unaveraged, it is under 0.002, as in a gap or a very light band, from about −2.78 to −1.38 eV.", "The remaining notes are on the crystal's structure and ground state.", "The magnetic order is undecided, since no order with opposed spins was tried. DFT often gives a metal weak moments that the real one lacks, so this one's may not be real."]}, "run_times": {"this_property": ["Our DFT code, r²SCAN single point with density of states (8 atoms, 324 k-points, 1,700-point k-mesh for the density of states, spin-polarised): 68 s on 16 vCPUs (AMD EPYC)."]}}